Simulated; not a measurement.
{"material": "Os(0001) on B-ended HfB₂(0001) (aluminium diboride structure)", "family": "metal films on borides", "design": {"metal": "Os(0001)", "substrate": "HfB2(0001):B"}, "interface": "Os(0001) on B-ended HfB₂(0001) (aluminium diboride structure)", "metal_structure": "hcp", "model": "A clean film on a clean face, at 0 K. It is strained to a common cell with at least six of its atoms to a layer, and never to a smaller one or a multiple of that, even where the two lattices match, so it usually meets the face at many different sites. The work of adhesion is the work to part them, or twice the metal's surface energy if that is less. The contact angle follows from it by the Young–Dupré equation.", "method": "r²SCAN+rVV10 with PAW at 450 eV, in the DFT code. The learned potential PET-MAD searched for the face's reconstruction and the film's placing, and DFT relaxed the lowest that it found, with the ceramic's lower half held and the film's outer layers rigid. There is no dipole correction. Each material's crystal and surface energy, and an insulator's band edges, were calculated once beforehand, and aren't among this design's timed runs.", "check_against_measurements": {"summary": "The work of adhesion was compared with published wetting, mostly read at second hand (Samsonov 1973, Passerone 2006 and 2007, and others). Nearly all is of liquid drops, whose works were divided by 0.78, the median ratio of the liquids' measured tensions to the calculated surface energies. On 18 pairs, changes were 1.21 J/m² off, against 1.36 for predicting none. All 18 were calculated to wet fully, though 13 were measured at over 90°, perhaps on oxidised faces. Each value is then twice the metal's surface energy, whatever the substrate. With one disputed pair, Cu on TiB₂, the method is no better than predicting no change. The height is unchecked. Those pairs are all on TiB₂, ZrB₂ and HfB₂, so the other borides are unchecked, as are films of Sb, Bi and compounds.", "properties": {"work of adhesion": {"bar": "missed, with an error in a change of 1.21 J/m² where at most 0.45 was allowed, and 55% of signs right where 80% were needed", "least_change_taken_as_resolved": "1.3 J/m²"}}}, "work_of_adhesion_J_per_m2": 5.25, "work_to_part_J_per_m2": 5.25, "work_to_part_before_sides_relax_J_per_m2": 5.87, "work_to_part_by_PET_MAD_J_per_m2": 4.23, "given_back_as_sides_relax_J_per_m2": {"film": 0.39, "ceramic": 0.23}, "contact_angle_degrees": 64, "metal_surface_energy_J_per_m2": 3.64, "ceramic_surface_energy_mean_of_both_faces_J_per_m2": 4.41, "first_layer_above_highest_ceramic_atom_angstrom": 1.92, "first_layer_to_nearest_ceramic_atom": {"Os–Hf": {"least_angstrom": 3.26, "mean_angstrom": 3.88, "film_atoms": 9, "film_atoms_near_the_least": 1, "near_means_within_angstrom": 0.35}, "Os–B": {"least_angstrom": 2.13, "mean_angstrom": 2.24, "film_atoms": 9, "film_atoms_near_the_least": 9, "near_means_within_angstrom": 0.35}}, "in_the_top_angstrom_of_a_cell_of_the_bare_face": "2 B", "area_angstrom2": 59.5, "film_principal_strains": [0.0118, 0.0118], "angle_as_laid_between_film_shortest_in_plane_bond_and_face_shortest_repeat_degrees": 19.1, "k_mesh": [4, 4, 1], "structure_relaxed_by_PET_MAD": {"cell_angstrom": [[-7.831, 2.713, 0.0], [1.566, -8.138, 0.0], [0.0, 0.0, 28.075]], "elements": ["Hf", "Hf", "Hf", "Hf", "Hf", "Hf", "Hf", "B", "B", "B", "B", "B", "B", "B", "B", "B", "B", "B", "B", "B", "B", "Hf", "Hf", "Hf", "Hf", "Hf", "Hf", "Hf", "B", "B", "B", "B", "B", "B", "B", "B", "B", "B", "B", "B", "B", "B", "Hf", "Hf", "Hf", "Hf", "Hf", "Hf", "Hf", "B", "B", "B", "B", "B", "B", "B", "B", "B", "B", "B", "B", "B", "B", "Os", "Os", "Os", "Os", "Os", "Os", "Os", "Os", "Os", "Os", "Os", "Os", "Os", "Os", "Os", "Os", "Os", "Os", "Os", "Os", "Os", "Os", "Os", "Os", "Os", "Os", "Os", "Os", "Os", "Os", "Os", "Os", "Os", "Os", "Os", "Os"], "positions_angstrom": [[-3.132, -5.425, 5.5], [-4.698, -2.713, 5.5], [-6.264, 0.0, 5.5], [0.0, -5.425, 5.5], [-1.566, -2.713, 5.5], [-3.132, 0.0, 5.5], [-6.264, -5.425, 5.5], [-3.132, -3.617, 7.176], [-4.698, -0.904, 7.176], [-6.264, 1.808, 7.176], [0.001, -3.617, 7.176], [-1.566, -0.904, 7.176], [-1.566, -6.33, 7.176], [-6.264, -3.617, 7.176], [-1.567, -4.521, 7.176], [-3.133, -1.808, 7.176], [-4.699, 0.905, 7.176], [-6.265, -1.808, 7.176], [-0.0, -1.808, 7.176], [-0.0, -7.233, 7.176], [-4.699, -4.521, 7.176], [-3.132, -5.425, 8.914], [-4.698, -2.713, 8.914], [-6.265, 0.0, 8.914], [-0.0, -5.425, 8.914], [-1.566, -2.713, 8.914], [-3.132, 0.0, 8.914], [0.0, 0.0, 8.914], [-3.133, -3.616, 10.66], [-4.693, -0.903, 10.658], [-6.261, 1.809, 10.66], [0.002, -3.617, 10.649], [-1.568, -0.903, 10.658], [-1.564, -6.334, 10.658], [-6.263, -3.62, 10.659], [-1.562, -4.522, 10.659], [-3.13, -1.804, 10.658], [-4.692, 0.902, 10.658], [-6.262, -1.805, 10.659], [-0.0, -1.809, 10.659], [-0.002, -7.236, 10.658], [-4.696, -4.521, 10.648], [-3.124, -5.42, 12.38], [-4.701, -2.708, 12.378], [-6.262, 0.009, 12.38], [0.009, -5.427, 12.38], [-1.569, -2.714, 12.379], [-3.13, 0.002, 12.428], [0.002, -0.004, 12.379], [-3.157, -3.656, 14.179], [-4.719, -0.899, 14.126], [-6.284, 1.854, 14.178], [0.004, -3.616, 13.969], [-1.555, -0.928, 14.127], [-1.545, -6.309, 14.125], [-6.211, -3.619, 14.18], [-1.53, -4.491, 14.152], [-3.146, -1.828, 14.133], [-4.703, 0.933, 14.135], [-6.302, -1.795, 14.152], [0.013, -1.85, 14.156], [0.03, -7.239, 14.135], [-4.695, -4.519, 13.964], [-6.791, -6.375, 16.162], [-7.83, -0.904, 16.141], [-4.165, -7.222, 16.16], [-7.306, -3.633, 16.162], [-5.257, -1.782, 16.161], [-9.395, -5.425, 15.604], [-4.696, -4.519, 16.124], [-10.454, 0.007, 16.161], [-9.876, -2.694, 16.163], [-8.871, 0.306, 18.259], [-8.358, -2.411, 18.26], [-6.261, -0.607, 18.258], [-7.865, -5.13, 18.247], [-5.74, -3.326, 18.264], [-11.473, 1.239, 18.245], [-5.212, -6.021, 18.265], [-10.972, -1.503, 18.265], [-10.419, -4.246, 18.245], [-6.787, -6.329, 20.42], [-7.831, -0.904, 20.42], [-4.176, -7.233, 20.42], [-7.309, -3.616, 20.42], [-5.221, -1.808, 20.42], [-9.397, -5.425, 20.42], [-4.698, -4.521, 20.42], [-10.441, 0.0, 20.42], [-9.919, -2.712, 20.42], [-8.875, 0.302, 22.575], [-8.353, -2.411, 22.575], [-6.265, -0.602, 22.575], [-7.831, -5.124, 22.575], [-5.743, -3.315, 22.575], [-11.485, 1.206, 22.575], [-5.221, -6.028, 22.575], [-10.963, -1.507, 22.575], [-10.441, -4.219, 22.575]]}, "structure_relaxed_by_DFT": {"cell_angstrom": [[-7.831, 2.713, 0.0], [1.566, -8.138, 0.0], [0.0, 0.0, 28.075]], "elements": ["Hf", "Hf", "Hf", "Hf", "Hf", "Hf", "Hf", "B", "B", "B", "B", "B", "B", "B", "B", "B", "B", "B", "B", "B", "B", "Hf", "Hf", "Hf", "Hf", "Hf", "Hf", "Hf", "B", "B", "B", "B", "B", "B", "B", "B", "B", "B", "B", "B", "B", "B", "Hf", "Hf", "Hf", "Hf", "Hf", "Hf", "Hf", "B", "B", "B", "B", "B", "B", "B", "B", "B", "B", "B", "B", "B", "B", "Os", "Os", "Os", "Os", "Os", "Os", "Os", "Os", "Os", "Os", "Os", "Os", "Os", "Os", "Os", "Os", "Os", "Os", "Os", "Os", "Os", "Os", "Os", "Os", "Os", "Os", "Os", "Os", "Os", "Os", "Os", "Os", "Os", "Os", "Os", "Os"], "positions_angstrom": [[-3.132, -5.425, 5.5], [-4.698, -2.713, 5.5], [-6.264, 0.0, 5.5], [0.0, -5.425, 5.5], [-1.566, -2.713, 5.5], [-3.132, 0.0, 5.5], [-6.264, -5.425, 5.5], [-3.132, -3.617, 7.176], [-4.698, -0.904, 7.176], [-6.264, 1.808, 7.176], [0.001, -3.617, 7.176], [-1.566, -0.904, 7.176], [-1.566, -6.33, 7.176], [-6.264, -3.617, 7.176], [-1.567, -4.521, 7.176], [-3.133, -1.808, 7.176], [-4.699, 0.905, 7.176], [-6.265, -1.808, 7.176], [-0.0, -1.808, 7.176], [-0.0, -7.233, 7.176], [-4.699, -4.521, 7.176], [-3.132, -5.425, 8.914], [-4.698, -2.713, 8.914], [-6.265, 0.0, 8.914], [0.0, -5.425, 8.914], [-1.566, -2.713, 8.914], [-3.132, 0.0, 8.914], [0.0, 0.0, 8.914], [-3.138, -3.616, 10.648], [-4.695, -0.902, 10.643], [-6.262, 1.812, 10.648], [-0.001, -3.617, 10.633], [-1.572, -0.902, 10.642], [-1.566, -6.335, 10.643], [-6.264, -3.622, 10.648], [-1.562, -4.524, 10.647], [-3.133, -1.803, 10.643], [-4.694, 0.901, 10.642], [-6.265, -1.804, 10.647], [-0.004, -1.812, 10.647], [-0.005, -7.238, 10.643], [-4.699, -4.522, 10.632], [-3.125, -5.428, 12.363], [-4.702, -2.707, 12.362], [-6.259, 0.003, 12.364], [-0.0, -5.433, 12.364], [-1.574, -2.71, 12.363], [-3.134, -0.001, 12.392], [-0.006, -0.007, 12.362], [-3.157, -3.656, 14.132], [-4.726, -0.885, 14.094], [-6.288, 1.847, 14.133], [-0.001, -3.618, 13.94], [-1.573, -0.938, 14.092], [-1.536, -6.32, 14.094], [-6.22, -3.62, 14.134], [-1.542, -4.488, 14.118], [-3.161, -1.82, 14.1], [-4.694, 0.932, 14.101], [-6.307, -1.806, 14.114], [0.016, -1.848, 14.114], [0.023, -7.256, 14.099], [-4.699, -4.523, 13.939], [-6.778, -6.38, 16.103], [-7.836, -0.907, 16.102], [-4.181, -7.222, 16.109], [-7.298, -3.626, 16.107], [-5.271, -1.8, 16.103], [-9.399, -5.429, 15.648], [-4.702, -4.525, 16.073], [-10.455, -0.012, 16.108], [-9.891, -2.683, 16.102], [-8.873, 0.32, 18.199], [-8.379, -2.42, 18.198], [-6.254, -0.624, 18.198], [-7.857, -5.125, 18.187], [-5.743, -3.33, 18.202], [-11.476, 1.222, 18.186], [-5.216, -6.024, 18.202], [-10.978, -1.507, 18.202], [-10.435, -4.244, 18.189], [-6.79, -6.333, 20.307], [-7.834, -0.907, 20.307], [-4.18, -7.237, 20.307], [-7.312, -3.62, 20.307], [-5.224, -1.811, 20.307], [-9.4, -5.428, 20.307], [-4.702, -4.524, 20.307], [-10.444, -0.003, 20.307], [-9.922, -2.716, 20.307], [-8.878, 0.298, 22.463], [-8.356, -2.414, 22.463], [-6.268, -0.606, 22.463], [-7.834, -5.127, 22.463], [-5.746, -3.318, 22.463], [-11.488, 1.203, 22.463], [-5.224, -6.031, 22.463], [-10.966, -1.51, 22.463], [-10.444, -4.223, 22.463]]}, "run_times": ["search of a film's placings with PET-MAD (99 atoms): 78 s on 16 vCPUs (AMD EPYC).", "r²SCAN+rVV10 relaxation of a slab, 5 runs (36 to 99 atoms): 43 to 911 s each on 16 vCPUs (AMD EPYC, Intel Xeon)."]}